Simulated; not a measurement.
{"formula": "Y2HfCo9", "space_group": "R-3m", "property": "orbital make-up of the electronic states", "method": {"name": "r²SCAN, with Löwdin's projections of the states", "program": "our DFT code", "known_error": "In our tests on 61 crystals, our DFT code and VASP agreed within 0.05 eV on a centre and 1 point on a share nine times in ten, but another choice of orbitals often changes a share by 10 to 60% of itself, and typically moves a centre by 0.1 eV, or by 0.3 for an early metal's d and 0.7 for a metal's p."}, "notes": ["Our DFT code projects the states on free atoms' orbitals, made orthogonal by Löwdin's method, and our own script averages over energy, so counts and shares are approximate.", "A shell's centre is the mean energy of the middle 80% of its filled states, over all its element's atoms, and its marks are the means around their 10% and 90% points. Its count includes its share of the bonds, so a formally empty shell has one too.", "Energies are from the Fermi level, and states are counted down to −12 eV, or −17 for Y 4d and Hf 5d. A shell may have gaps between its marks, so its centre is a mean and needn't be a level. Weight in a distant band can pull a mark far out, and the centre too.", "Densities of states are of both spins, and are converged to about 5%, except beside narrow peaks and in dips. Those at the Fermi level are averaged over about 0.1 eV, so beside a steep edge they take in its tail.", "The rest of the states lies in shells that aren't named, such as most elements' outer s, or in no orbital, as between the atoms. Most metals' empty p shells aren't projected on, so their neighbours' counts and shares take in part of that weight.", "The d shell of Y is wide enough to take in part of the neighbours' states, so its weight in the filled states and at the Fermi level can be too high.", "These states are calculated without spin–orbit coupling, which would split Hf 5d.", "The remaining notes are on the crystal's structure and ground state.", "r²SCAN puts the magnetic metals Cr, Fe and Co too low in energy beside many of their compounds, so one that has been made can seem unstable, most of all where that element is among its competing phases.", "r²SCAN can give a metal moments that are too large, or that the real one lacks, and can choose the wrong order."], "values": {"filled_shells": {"Y 4d": {"electrons_per_atom": 2.4, "centre_eV": -2.49, "lower_mark_eV": -4.7, "upper_mark_eV": -0.7}, "Hf 5d": {"electrons_per_atom": 3.0, "centre_eV": -2.7, "lower_mark_eV": -5.1, "upper_mark_eV": -0.5}, "Co 3d": {"electrons_per_atom": 7.8, "centre_eV": -2.56, "lower_mark_eV": -4.3, "upper_mark_eV": -0.9}}, "states_at_the_fermi_level_per_eV_per_atom": 1.13, "mean_states_per_eV_per_atom_in_ranges_from_the_fermi_level": {"−1.5 to 0 eV": 1.03, "−0.3 to 0 eV": 0.96, "0 to 0.3 eV": 0.95, "0 to 1.5 eV": 0.99}, "shares_at_the_fermi_level_percent": {"Co 3d": 79, "Hf 5d": 6, "Y 4d": 6, "the rest": 10}, "states_at_the_fermi_level_per_eV_per_atom_of_its_element": {"Y 4d": 0.39, "Hf 5d": 0.78, "Co 3d": 1.19}}, "structure": {"cell": {"a": 4.899, "c": 24.362}, "sites": [["Y", "6c", 0, 0, 0.1407], ["Hf", "3a", 0, 0, 0], ["Co", "3b", 0, 0, 0.5], ["Co", "6c", 0, 0, 0.3294], ["Co", "18h", 0.1711, 0.8289, 0.2537]], "relaxed_in": "r²SCAN", "starting_structure": "a calculated one from the Alexandria database"}, "ground_state": {"method": "r²SCAN", "program": "our DFT code", "energy_above_hull_meV_per_atom": 99, "magnetic_order": "ferromagnetic"}, "notes_on_the_results": {"notes": ["Within 1.5 eV of the Fermi level the density of states, per eV and atom and averaged over about 0.1 eV, is highest (1.64) at −1.35 eV. Within 1.5 eV of the Fermi level it is lowest (0.66) at +1.45 eV."]}, "run_times": {"this_property": ["Our DFT code, r²SCAN single point with density of states (12 atoms, 9×9×9 k-mesh, 16×16×16 k-mesh for the density of states, spin-polarised): 1.7 min on 16 vCPUs (AMD EPYC)."]}}